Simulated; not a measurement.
{"formula": "CaCd2", "space_group": "Imma", "property": "shifts of the vibrations at Γ with pressure", "method": {"name": "harmonic modes at Γ, from force constants by perturbation theory in r²SCAN, in cells with 2% less and more volume, with the shape and atoms relaxed", "program": "The DFT code, with our own scripts for the modes and their slopes", "known_error": "In our only test on a metal, Sb, the slope was nearly twice the measured one, while in 14 insulators without moments, half of 62 measured slopes, all under 10 cm⁻¹ per GPa, were met within 0.4."}, "notes": ["A Grüneisen parameter is −d ln ν/d ln V, and a slope is that times the frequency over the bulk modulus, both at zero pressure and 0 K.", "In our tests, two codes' Grüneisen parameters differed by up to 0.15 for lines above 170 cm⁻¹, and mostly by up to 0.4 for those from 90 to 150, and none under 90 was compared. For a line near 90 cm⁻¹ that pressure softens fast, they were −5.9 and −4.4.", "In our tests on 20 non-magnetic metals in r²SCAN, 1.5 times the k-points along each axis changed the highest line's Grüneisen parameter by 3% or less in 18, and by 10 and 14% in the other two.", "The k-points can move a metal's low modes far: in our tests a denser mesh raised one by half in one metal, and made a large imaginary one real in another."], "caution": "Some of these results are doubtful; see the notes after them.", "values": {"highest_mode_slope_cm-1_per_GPa": 9.4, "highest_mode_gruneisen_parameter": 2.2, "least_gruneisen_parameter_of_modes_from_50_cm-1": 0.8, "modes": [{"frequency_cm-1": 59, "symmetry": "B1g", "allowed_in": "Raman", "gruneisen_parameter": 1.4, "slope_cm-1_per_GPa": 2.0, "kinetic_energy_and_motion": "Cd 100%"}, {"frequency_cm-1": 59, "symmetry": "Ag", "allowed_in": "Raman", "gruneisen_parameter": 1.0, "slope_cm-1_per_GPa": 1.5, "kinetic_energy_and_motion": "Cd 82%, Ca 18%"}, {"frequency_cm-1": 64, "symmetry": "B3g", "allowed_in": "Raman", "gruneisen_parameter": 0.8, "slope_cm-1_per_GPa": 1.3, "kinetic_energy_and_motion": "Cd 100%"}, {"frequency_cm-1": 75, "symmetry": "B1u", "allowed_in": "infrared", "gruneisen_parameter": 2.1, "slope_cm-1_per_GPa": 3.9, "kinetic_energy_and_motion": "Cd 96%"}, {"frequency_cm-1": 89, "symmetry": "B2u", "allowed_in": "infrared", "gruneisen_parameter": 1.5, "slope_cm-1_per_GPa": 3.3, "kinetic_energy_and_motion": "Cd 95%"}, {"frequency_cm-1": 107, "symmetry": "B3g", "allowed_in": "Raman", "gruneisen_parameter": 1.8, "slope_cm-1_per_GPa": 4.6, "kinetic_energy_and_motion": "Cd 92%"}, {"frequency_cm-1": 123, "symmetry": "B2g", "allowed_in": "Raman", "gruneisen_parameter": 2.0, "slope_cm-1_per_GPa": 6.0, "kinetic_energy_and_motion": "Ca 70%, Cd 30%"}, {"frequency_cm-1": 131, "symmetry": "Ag", "allowed_in": "Raman", "gruneisen_parameter": 1.8, "slope_cm-1_per_GPa": 5.6, "kinetic_energy_and_motion": "Cd 100%"}, {"frequency_cm-1": 133, "symmetry": "B2u", "allowed_in": "infrared", "gruneisen_parameter": 2.0, "slope_cm-1_per_GPa": 6.6, "kinetic_energy_and_motion": "Ca 79%, Cd 21%"}, {"frequency_cm-1": 134, "symmetry": "B3u", "allowed_in": "infrared", "gruneisen_parameter": 2.1, "slope_cm-1_per_GPa": 6.9, "kinetic_energy_and_motion": "Ca 85%, Cd 15%"}, {"frequency_cm-1": 134, "symmetry": "B1u", "allowed_in": "infrared", "gruneisen_parameter": 2.1, "slope_cm-1_per_GPa": 6.8, "kinetic_energy_and_motion": "Ca 81%, Cd 19%"}, {"frequency_cm-1": 140, "symmetry": "Au", "allowed_in": "neither Raman nor infrared", "gruneisen_parameter": 1.5, "slope_cm-1_per_GPa": 5.0, "kinetic_energy_and_motion": "Cd 100%"}, {"frequency_cm-1": 143, "symmetry": "Ag", "allowed_in": "Raman", "gruneisen_parameter": 1.9, "slope_cm-1_per_GPa": 6.5, "kinetic_energy_and_motion": "Ca 82%, Cd 18%"}, {"frequency_cm-1": 144, "symmetry": "B2g", "allowed_in": "Raman", "gruneisen_parameter": 1.3, "slope_cm-1_per_GPa": 4.7, "kinetic_energy_and_motion": "Cd 70%, Ca 30%"}, {"frequency_cm-1": 174, "symmetry": "B3g", "allowed_in": "Raman", "gruneisen_parameter": 2.2, "slope_cm-1_per_GPa": 9.4, "kinetic_energy_and_motion": "Ca 91%"}], "bulk_modulus_GPa": 41, "percent_change_of_axes_for_1_percent_of_volume": {"a": 0.24, "b": 0.58, "c": 0.18}}, "structure": {"cell": {"a": 4.934, "b": 7.565, "c": 8.39}, "sites": [["Ca", "4e", 0, 0.25, 0.0404], ["Cd", "8h", 0, 0.0473, 0.6649]], "relaxed_in": "r²SCAN", "starting_structure": "a calculated one from the Materials Project"}, "ground_state": {"method": "r²SCAN", "program": "dft", "energy_above_hull_meV_per_atom": 0, "magnetic_order": "none"}, "notes_on_the_results": {"notes": ["If it's really a metal, free electrons largely hide the infrared lines.", "A separate calculation of its harmonic spectrum, by frozen waves, found no imaginary mode at its own wavevectors."]}, "run_times": {"this_property": ["r²SCAN relaxation in a fixed cell, 8 runs (6 atoms, 576 k-points): from 7 s (2 steps) to 19 s (4 steps) on 16 vCPUs, summing to 96 s.", "r²SCAN DFPT Γ-point phonons with their ground state, 3 runs (6 atoms, 576 k-points): 4.2 to 10 min each on 16 vCPUs, summing to 22 min.", "Together these used 6.4 vCPU-hours."]}}